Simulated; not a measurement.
{"material": "amorphous Fe₆₅B₂₄Ni₁₁", "nominal_atomic_percent": {"B": 24.0, "Fe": 65.0, "Ni": 11.0}, "how_its_cells_were_made": "The learned potential PET-OMat-S 1.0 cooled 4 melts of about 100 atoms (starting temperature 2600 to 2900 K) at 72 to 80 K/ps, with its pressure corrected to DFT's, to 45% of their starting temperature, and then to 300 K in a few ps. VASP, in r²SCAN at one k-point, with collinear spin from a ferromagnetic start, then relaxed each glass's atoms and volume at 0 K. So fast a quench leaves more disorder than a real glass has, and the composition may really crystallise or unmix.", "cell": "Number 2 of 4. One cell's values scatter about the glass's.", "atoms_in_the_cell": {"B": 24, "Fe": 65, "Ni": 11}, "structure": {"method": "A learned potential's quench, relaxed in r²SCAN by VASP.", "cubic_cell_side_angstrom": 10.078, "positions_angstrom": {"B": [[4.16, 7.22, 2.58], [2.46, 9.98, 2.29], [7.92, 2.71, 4.36], [2.6, 6.06, 6.19], [6.63, 5.83, 5.25], [8.81, 9.51, 8.77], [1.23, 5.82, 8.79], [6.99, 3.24, 8.31], [9.04, 2.35, 5.63], [1.86, 8.39, 2.09], [5.27, 2.03, 1.9], [2.84, 8.43, 8.0], [7.22, 9.83, 3.06], [1.89, 7.62, 5.4], [1.73, 1.57, 9.85], [5.12, 2.22, 5.77], [8.3, 4.84, 1.54], [5.29, 9.21, 6.7], [4.44, 4.5, 9.49], [9.28, 8.4, 7.39], [2.55, 2.82, 2.56], [1.31, 5.38, 3.51], [6.21, 7.15, 0.02], [2.26, 2.99, 0.72]], "Fe": [[7.24, 5.87, 3.27], [4.92, 8.31, 8.75], [7.29, 9.44, 7.16], [4.1, 3.8, 1.46], [8.02, 6.9, 1.08], [10.03, 3.37, 3.74], [8.86, 9.73, 1.11], [3.54, 6.32, 8.16], [0.03, 5.54, 0.45], [0.9, 9.41, 8.29], [3.01, 6.31, 4.22], [9.39, 0.74, 7.07], [0.72, 3.52, 9.29], [6.36, 1.42, 4.05], [2.53, 4.92, 10.03], [3.13, 0.12, 9.0], [8.37, 7.12, 5.71], [2.44, 3.94, 4.56], [7.42, 1.2, 8.92], [8.45, 8.19, 3.37], [8.08, 4.82, 9.44], [6.93, 3.41, 2.54], [2.32, 6.38, 1.93], [3.75, 8.76, 1.09], [5.8, 5.7, 8.71], [5.99, 7.22, 6.67], [5.43, 7.25, 4.24], [8.76, 1.44, 2.89], [4.83, 5.22, 3.16], [4.38, 2.69, 3.72], [6.28, 5.17, 1.0], [4.4, 0.34, 5.26], [7.07, 9.01, 9.86], [0.82, 1.74, 1.78], [0.13, 8.81, 5.58], [7.67, 7.23, 8.36], [3.77, 7.9, 6.2], [0.56, 3.45, 6.31], [6.91, 0.97, 1.43], [1.49, 1.75, 7.73], [7.1, 2.09, 6.39], [8.51, 4.56, 5.17], [5.82, 2.87, 10.0], [6.14, 8.23, 1.99], [3.35, 1.33, 1.22], [4.55, 5.27, 5.93], [1.31, 9.71, 0.56], [8.61, 2.84, 0.78], [1.28, 7.28, 7.3], [0.08, 7.73, 1.53], [5.06, 3.55, 7.54], [3.0, 8.71, 3.87], [2.11, 7.54, 9.83], [6.19, 3.83, 4.88], [0.8, 7.45, 3.72], [8.42, 0.24, 4.88], [7.19, 4.91, 7.05], [0.63, 5.69, 5.39], [2.27, 9.86, 6.26], [9.61, 5.45, 7.64], [9.74, 7.59, 9.32], [2.58, 1.16, 3.82], [3.39, 2.67, 9.05], [1.23, 4.19, 1.92], [0.7, 1.31, 5.06]], "Ni": [[0.52, 9.76, 3.13], [3.17, 2.3, 6.18], [5.14, 0.96, 7.61], [9.82, 1.2, 9.48], [9.5, 5.69, 2.93], [8.9, 3.01, 7.84], [4.36, 6.44, 0.6], [4.84, 0.13, 2.77], [2.33, 4.44, 7.41], [5.21, 0.48, 10.06], [6.4, 9.16, 4.89]]}}, "density": {"method": "The volume that VASP's r²SCAN gave after the learned potential's quench.", "known_error": "Against 31 measured amorphous metals it was 3% high on average, and its root-mean-square error in a change was 9%.", "g_per_cm3": 7.36}}